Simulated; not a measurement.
{"formula": "RbNaNpBr6", "space_group": "P-31c", "property": "band gap", "method": {"name": "HSE06, without phonons or spin–orbit coupling", "program": "dft", "known_error": "We have no test on such magnets, and in our tests on four magnetic dioxides of actinides HSE06 missed the measured gap by 0.3 eV on average."}, "notes": ["Spin–orbit coupling, which is left out, splits a partly filled f shell, and may change this gap markedly.", "The remaining notes are on the crystal's structure and ground state.", "A partly filled 5f shell has several states in r²SCAN, and a calculation can end in one that is up to 0.1 eV per atom above the lowest, with another gap and another ranking of the magnetic orders.", "The ground state's moments on neptunium are the spins alone, without the orbital moments that spin–orbit coupling brings. The real moments on neptunium, and their order, may be quite different, or they may vanish.", "r²SCAN puts the filled 5f levels of neptunium too high and the empty ones too low, so the real gap may be much wider than r²SCAN's, as it was by 1.5 to 2 eV in our tests of three dioxides.", "r²SCAN+rVV10 can choose the wrong magnetic order, or give one to a crystal that really has none."], "caution": "Some of these results are doubtful; see the notes after them.", "values": {"band_gap_eV": 3.14, "gap_type": "direct", "valence_top_at": "Γ", "conduction_bottom_at": "Γ", "least_direct_gap_eV": 3.14, "band_gap_with_spin_orbit_eV": null}, "structure": {"cell": {"a": 7.434, "c": 14.085}, "sites": [["Rb", "2b", 0, 0, 0], ["Na", "2c", "1/3", "2/3", 0.25], ["Np", "2d", "2/3", "1/3", 0.25], ["Br", "12i", 0.0168, 0.3803, 0.6353]], "relaxed_in": "r²SCAN+rVV10", "starting_structure": "a calculated one from the Alexandria database"}, "ground_state": {"method": "r²SCAN+rVV10", "program": "dft", "energy_above_hull_meV_per_atom": 24, "band_gap_eV": 1.68, "band_gap_with_spin_orbit_eV": 1.51, "magnetic_order": "ferromagnetic", "kind_of_order_is_decided_in_this_method": false}, "notes_on_the_results": {"notes": ["Both edges belong to the majority spin.", "HSE06's state is the lower of two that were found with the d or f orbitals filled differently, by 16 meV per atom.", "HSE06 with spin–orbit coupling isn't set up here for magnets. The change that the coupling makes in r²SCAN+rVV10 would leave a gap of 2.97 eV, but what it does to this partly filled shell there needn't hold in HSE06.", "The remaining notes are on the crystal's structure and ground state.", "The magnetic order is undecided, since the lowest states are too close to rank with confidence. The spins lie 7.4 Å or more apart and hardly couple, so they would be paramagnetic at all but the lowest temperatures.", "The gap depends on the order: in r²SCAN+rVV10 and on the same k-points, another state, with opposed spins and no net moment, has a gap that is 0.09 eV wider."]}, "run_times": {"this_property": ["HSE06 single point with band energies (18 atoms, 12 k-points, bands at 3 k-points, spin-polarised): 5.3 min on 16 vCPUs (Intel Xeon).", "HSE06 single point with band energies (18 atoms, 12 k-points, bands at 3 k-points, spin-polarised): 4.7 min on 32 vCPUs (Intel Xeon).", "PBEsol+U single point, 7 runs (18 atoms, 4 k-points, spin-polarised): 20 s to 3.9 min each on 4 vCPUs (Intel Xeon), summing to 19 min.", "PBEsol+U search for the lowest filling of the orbitals (18 atoms, 4 k-points, spin-polarised, light settings): 9.0 min on 4 vCPUs (Intel Xeon).", "Together these used 5.8 vCPU-hours."]}}